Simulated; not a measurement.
{"material": "amorphous Ti₇₉Pb₂₁ oxide", "nominal_atomic_percent": {"O": 64.16, "Pb": 7.53, "Ti": 28.32}, "how_its_cells_were_made": "The learned potential PET-MAD-S 1.6 cooled 6 melts of about 99 atoms (starting temperature 3000 to 3600 K) at 66 to 80 K/ps, with its pressure corrected to DFT's, to 45% of their starting temperature, and then to 300 K in a few ps. VASP, in r²SCAN+rVV10 without spin, then relaxed each glass's atoms and volume at 0 K. Springs kept the hot anions from pairing. So fast a quench leaves more disorder than a real glass has, and the composition may really crystallise or unmix.", "cell": "Number 5 of 6. One cell's values scatter about the glass's.", "atoms_in_the_cell": {"O": 63, "Pb": 7, "Ti": 28}, "structure": {"method": "A learned potential's quench, last relaxed in r²SCAN+rVV10 by our DFT code.", "cubic_cell_side_angstrom": 10.78, "positions_angstrom": {"O": [[0.77, 3.27, 2.86], [3.05, 4.18, 7.98], [0.65, 5.6, 6.69], [2.88, 9.65, 10.16], [1.28, 1.12, 9.16], [10.18, 2.42, 4.74], [8.14, 6.3, 10.06], [8.08, 9.03, 10.75], [2.54, 7.58, 6.51], [1.86, 7.16, 9.24], [0.89, 9.35, 7.95], [2.62, 5.64, 2.92], [9.73, 10.05, 4.88], [2.76, 7.09, 0.92], [2.05, 2.13, 5.65], [9.89, 7.0, 8.38], [1.86, 8.96, 4.32], [9.37, 1.1, 1.63], [5.11, 8.39, 6.21], [8.05, 6.88, 2.21], [0.21, 4.72, 9.53], [2.1, 4.47, 0.51], [10.18, 0.88, 7.08], [3.1, 10.42, 6.42], [4.09, 1.64, 9.09], [0.62, 0.37, 3.25], [8.53, 3.6, 9.51], [4.34, 3.37, 1.52], [6.9, 2.18, 0.76], [4.63, 10.29, 4.46], [0.39, 7.24, 3.31], [1.59, 9.05, 1.87], [8.17, 3.34, 2.9], [6.7, 8.6, 3.69], [8.7, 4.89, 7.33], [0.13, 7.07, 0.46], [3.93, 7.71, 3.81], [9.0, 9.42, 7.98], [4.7, 0.64, 0.51], [4.78, 6.27, 7.77], [9.31, 0.62, 9.81], [7.26, 10.44, 2.15], [10.43, 7.86, 6.04], [2.37, 1.5, 0.91], [5.08, 1.69, 6.07], [9.5, 5.26, 4.59], [5.29, 5.63, 2.36], [5.93, 3.6, 9.65], [3.06, 1.53, 3.53], [5.69, 1.38, 3.04], [6.78, 7.93, 8.36], [4.43, 5.51, 10.38], [5.75, 8.01, 1.34], [6.04, 4.1, 7.3], [9.65, 8.99, 2.15], [7.97, 2.37, 6.5], [7.8, 1.11, 4.18], [6.86, 1.39, 8.76], [7.32, 10.18, 5.85], [0.09, 9.67, 10.47], [5.88, 6.09, 5.04], [8.02, 7.32, 6.12], [9.95, 5.03, 1.84]], "Pb": [[2.85, 5.39, 5.92], [1.0, 2.95, 7.57], [6.36, 3.4, 5.05], [5.71, 10.53, 7.48], [7.08, 4.73, 0.92], [0.42, 2.7, 0.53], [4.66, 7.79, 10.05]], "Ti": [[0.15, 9.43, 3.53], [7.33, 8.58, 1.8], [10.6, 10.77, 8.62], [7.68, 1.58, 2.26], [1.2, 1.91, 3.95], [1.56, 8.63, 0.14], [9.69, 6.08, 6.21], [2.26, 7.45, 2.84], [9.91, 6.86, 2.04], [3.64, 1.03, 5.32], [4.64, 4.66, 8.64], [3.64, 5.12, 1.41], [2.93, 0.73, 10.14], [6.09, 7.05, 6.69], [9.08, 1.21, 5.57], [8.83, 8.99, 6.21], [5.71, 1.84, 10.1], [0.95, 7.66, 7.53], [9.36, 10.39, 0.53], [3.36, 8.91, 5.41], [4.15, 1.66, 1.98], [7.39, 3.14, 8.14], [1.31, 5.86, 10.42], [5.59, 7.02, 3.49], [6.44, 10.48, 4.01], [9.27, 5.24, 9.05], [8.36, 8.0, 9.18], [9.8, 3.96, 3.38]]}}, "density": {"method": "The volume that VASP's r²SCAN+rVV10 gave after the learned potential's quench.", "known_error": "It was 4% from the measured density (root mean square) in 45 oxide glasses and dense films.", "g_per_cm3": 5.04}, "thermal_conductivity": {"method": "Calculated by the harmonic theory of Allen and Feldman, in r²SCAN+rVV10 without spin, by our plane-wave PAW DFT code. That relaxed the cell's atoms again at its volume, to 0.003 eV/Å, and found its force constants by perturbation theory, at 500 eV and Γ. They were interpolated to 4×4×4 wavevectors, with the long-ranged forces of the Born charges. A mode's diffusivity sums its couplings to the others by the heat flux, and we gave that sum's delta function a Gaussian's standard deviation of 1.1 meV, which is four spacings of the lower half of the modes. The modes have Bose–Einstein statistics, and the structure is frozen at every temperature. Anharmonicity, the long free paths of sound waves, any electrons' heat and a film's interfaces are left out.", "known_error": "It usually reads low, and it failed its check on films. For about 55 bulk oxide glasses at room temperature, it gave a median 0.8 of the measured value, and 0.65 to 1.1 for eight in ten. About a quarter of those were measured as diffusivities, which we multiplied by our own heat capacities. For 19 oxide and nitride films the median was 0.8 too, but that range was 0.5 to 1.6, and it predicted the changes between one laboratory's films no better than assuming none. In–Zn and In–Ga–Zn oxides read 0.45 to 0.75, and no oxide of Hf or Zr could be checked. Other temperatures are nearly unchecked, and the cold values can be much lower still, as Si₃N₄'s was at 100 K.", "at_300_k_w_per_m_k": 0.884, "along_x_y_and_z_at_300_k_w_per_m_k": [0.937, 0.867, 0.849], "by_temperature_w_per_m_k": {"100 K": 0.414, "150 K": 0.594, "200 K": 0.724, "250 K": 0.818, "300 K": 0.884, "400 K": 0.968, "500 K": 1.02, "600 K": 1.04}}, "dielectric_response": {"method": "Perturbation theory in r²SCAN+rVV10 by our DFT code, on a shifted 2×2×2 mesh, with the ions' part from the harmonic modes at Γ. One soft mode can dominate that part in a cell.", "known_error": "These weren't themselves checked against measurements. In 356 oxide cells both constants were a median 2% above those of a method in VASP, whose static constant erred by about 25% against measured oxides. That one was 1.6 to 1.8 times too high for five of nine films with much La or Zr, and only 0.4 to 0.6 of the four highest measured constants, those of Nb₂O₅, SrTa₂O₆, LaLuO₃ and a bismuth borate.", "electronic_dielectric_constant": 5.33, "static_dielectric_constant": 33.4, "mean_born_charges_e": {"O": -2.66, "Pb": 3.44, "Ti": 5.12}}, "run_times": ["r²SCAN+rVV10 relaxation, perturbation theory with a field and Allen–Feldman sums in our DFT code (98 atoms): 545 s on 16 vCPUs (AMD EPYC)."]}